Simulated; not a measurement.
{"material": "A free film of polar orthorhombic (Pca2₁) HfO2 with (001) faces, 6 layers of cations thick, in a 1×2 cell, at its crystal's own lattice, with 2 × (OH⁻ added on the polarisation's positive face and H⁺ added on its negative one) in the cell, doped with 1 × (1 Ta for Hf and 1 N for O) in the cell", "series": ["A free film of polar orthorhombic (Pca2₁) HfO2 with (001) faces, 6 layers of cations thick, in a 1×2 cell, at its crystal's own lattice, with 2 × (OH⁻ added on the polarisation's positive face and H⁺ added on its negative one) in the cell, doped with 1 × (a dopant's neutral group) in the cell. What changes is the dopant.", "A free film of HfO2, 6 layers of cations thick, with 4 in each, at its crystal's own lattice, doped with 1 × (1 Ta for Hf and 1 N for O) in the cell. What changes is the phase and its face.", "A free film of a compound in the phase polar orthorhombic (Pca2₁) with (001) faces, 6 layers of cations thick, in a 1×2 cell, at its crystal's own lattice, with 2 × (OH⁻ added on the polarisation's positive face and H⁺ added on its negative one) in the cell, doped with 1 × (1 Ta for the host's cation and 1 N for O) in the cell. What changes is the compound."], "method": "Plane-wave PAW DFT in VASP 6.6.1, with static nuclei and a 600 eV cutoff, on a neutral periodic film of Hf23TaO49H4N with 14 Å of vacuum and a dipole correction. It was cut from the crystal's r²SCAN+rVV10 structure (indexed on a cell of 5.225, 5.015 and 5.038 Å at 90.0°, 90.0° and 90.0°), with a face of 5.015 × 10.449 Å at 90.0°. Energies are on a 2×1 k-mesh that is shifted off Γ. Levels are on a 2×1 one with Γ, which can miss a band's edge, and so are HSE06's energies, as differences from r²SCAN+rVV10's. One-shot HSE06 is HSE06's energy and levels on r²SCAN+rVV10's orbitals, without self-consistency. There is no vibrational energy, substrate or electrode. The cell has 24 cation sites, 4 in each layer, so the dopants aren't dilute. At each depth the learned potential PET-MAD, with an electrostatic term of ours, searched their sites and surroundings, from the undoped film's r²SCAN+rVV10 structure. The dopants stay in the named layers of cations, or for an anion beside them, and anything that only balances their charge may lie about a layer further. The middle is only 2 layers under a face's, so it isn't the bulk. It is both central layers, which dopants may share, so the sign of the vacuum's step there can depend on which the search took. The faces' water and hydroxyls start as in the undoped film. Their protons may move, and their O may be replaced or taken, but they weren't otherwise searched again. A vacancy is the undoped film's site that ends empty, so one at an adsorbed water's or hydroxyl's place means that this has filled the vacancy in the lattice. r²SCAN+rVV10 relaxed the lowest few, with every atom free and steps from PET-MAD, and the other functionals' values are single points on the lowest that keeps the phase, or failing that the lowest. For the solution energy the undoped film takes up 1 cation of monoclinic TaON and gives off 1 cation of monoclinic HfO2. By our own mark, a doped film keeps its phase if the bonds of the half of its cations that lie furthest from the dopants are, as vectors, within 0.16 Å of the undoped film's on average.", "known_errors": ["r²SCAN+rVV10's segregation energies, against 4 estimated from annealed surfaces (Y in ZrO2 and Al2O3, Ca in MgO and Mg in Al2O3): 143% off on average (our mark is 50%), and 3 are too large in size; 4 of 4 have the right sign. This missed our marks. Their trends across dopants, and the solution energies, are unchecked.", "The crystals' ionisation energies in HSE06, one-shot or self-consistent, against 9 from photoemission on oxides and GaN: 7% off on average (our mark is 10%), and 3 are too large in size; the changes between them are 71% off (mark 50%), and 24 of 27 go the right way. This missed our marks.", "A search with twice the effort, from another seed, found a lower form, by over 0.05 eV a cell, in 3 of 35 of the dopants' depths that keep their phase. The largest gain was 1.05 eV a cell, or 70% of their mean solution energy.", "With hydrogen on the faces, the levels depend on which of several nearly tied arrangements is lowest. In 33 of our first 94 watered films with several forms, those within 0.1 eV of each other differed by over 0.5 eV in the vacuum's step, and by up to 1.9 eV, or 30% of an ionisation energy.", "In PBEsol, Quantum ESPRESSO's energies for each area differ from VASP's by 1.1% on average, in 82 of our bare films.", "On average over the 348 of our bare HfO2 films that had both, one-shot HSE06 differs from self-consistent HSE06 by 0.3% in the energy for each area, +0.05 eV (+0.6%) in the ionisation energy and +0.13 eV (+2.5%) in the gap.", "Another code, our DFT code, with its own PAW files, puts the polar, antipolar and tetragonal crystals' r²SCAN+rVV10 energies over the monoclinic's within 2.1 meV per cation of VASP's, and within 3.5%.", "A dopant's own empty level may be further off. One-shot gaps are wider than self-consistent ones by 10% in TiO2, 32% in CeO2, and within 5% of them in our other compounds that had both.", "A doped film often has several nearly tied forms, and which is lowest can change the vacuum's step by 1 eV, or as much as its whole size."], "doubts": ["Some of these results are doubtful; see the notes after them."], "thickness_at_the_crystal's_density_nm": 1.51, "the_polarisation's_positive_face": "bottom", "segregation_energy_eV_per_Ta": {"about": "The film's energy with the dopants there, over that with them in its middle.", "in the top layer": {"r²SCAN+rVV10": -1.164, "r²SCAN": -1.195, "PBEsol": -1.048, "LDA": -1.019, "one-shot HSE06": -1.101, "methods_agree_on_the_sign": "yes"}, "in the bottom layer": {"r²SCAN+rVV10": -1.456, "r²SCAN": -1.487, "PBEsol": -1.284, "LDA": -1.243, "one-shot HSE06": -1.43, "methods_agree_on_the_sign": "yes"}}, "about_the_edges": "Against the vacuum beside each face. The film's own edges are its last filled and first empty levels, wherever in the film they lie.", "the_undoped_film's_own_edges_eV": {"r²SCAN+rVV10": {"top": {"ionisation_energy": 5.83, "electron_affinity": 1.64}, "bottom": {"ionisation_energy": 6.91, "electron_affinity": 2.72}, "gap": 4.19}, "one-shot HSE06": {"top": {"ionisation_energy": 6.58, "electron_affinity": 1.32}, "bottom": {"ionisation_energy": 7.66, "electron_affinity": 2.4}, "gap": 5.26}}, "about_the_sites": "Coordinations are Hoppe's effective ones, with their weighted bond lengths, and charges are Bader's.", "with_the_dopants": {"in the top layer": {"search": "PET-MAD relaxed 960 starts, of which 0 left the phase, and r²SCAN+rVV10 relaxed 6. Of PET-MAD's starts, 3 came from the forms that like dopants or hosts take. The others ended +0.04, +0.11, +0.61, +0.76 and +0.79 eV from this one.", "r²SCAN+rVV10_change_in_the_bonds_far_from_them_A": 0.0, "that_change_in_each_layer_from_the_top_A": [0.12, 0.05, 0.01, 0.0, 0.0, 0.0], "solution_energy_eV_per_Ta": {"r²SCAN+rVV10": -0.639, "r²SCAN": -0.688, "PBEsol": -0.53, "LDA": -0.461, "one-shot HSE06": -0.573, "methods_agree_on_the_sign": "yes"}, "change_from_the_undoped_film_in_the_top's_vacuum_over_the_bottom's_eV": {"r²SCAN+rVV10": 1.15, "r²SCAN": 1.16, "PBEsol": 1.12, "LDA": 1.14}, "the_film's_own_edges_eV": {"r²SCAN+rVV10": {"top": {"ionisation_energy": 6.97, "electron_affinity": 2.72}, "bottom": {"ionisation_energy": 6.9, "electron_affinity": 2.65}, "gap": 4.25}, "one-shot HSE06": {"top": {"ionisation_energy": 7.73, "electron_affinity": 2.25}, "bottom": {"ionisation_energy": 7.65, "electron_affinity": 2.18}, "gap": 5.47}}, "r²SCAN+rVV10_sites": [{"what": "Ta", "depth_under_the_top_layer_A": -0.12, "coordination": 4.1, "bond_A": 1.902, "bader_charge_e": 2.82}, {"what": "N", "depth_under_the_top_layer_A": -1.35, "distances_to_those_before_A": [3.88], "as": "1 NH2 on 2 cations at 2.31 Å, -0.63 e"}]}, "in the middle": {"search": "PET-MAD relaxed 757 starts, of which 2 left the phase, and r²SCAN+rVV10 relaxed 3. Of PET-MAD's starts, 2 came from the forms that like dopants or hosts take. The others ended +0.01 and +0.04 eV from this one.", "r²SCAN+rVV10_change_in_the_bonds_far_from_them_A": 0.01, "that_change_in_each_layer_from_the_top_A": [0.03, 0.05, 0.08, 0.03, 0.01, 0.0], "solution_energy_eV_per_Ta": {"r²SCAN+rVV10": 0.525, "r²SCAN": 0.507, "PBEsol": 0.518, "LDA": 0.558, "one-shot HSE06": 0.528, "methods_agree_on_the_sign": "yes"}, "change_from_the_undoped_film_in_the_top's_vacuum_over_the_bottom's_eV": {"r²SCAN+rVV10": 0.12, "r²SCAN": 0.12, "PBEsol": 0.12, "LDA": 0.12}, "the_film's_own_edges_eV": {"r²SCAN+rVV10": {"top": {"ionisation_energy": 5.31, "electron_affinity": 1.7}, "bottom": {"ionisation_energy": 6.26, "electron_affinity": 2.66}, "gap": 3.6}, "one-shot HSE06": {"top": {"ionisation_energy": 5.92, "electron_affinity": 1.32}, "bottom": {"ionisation_energy": 6.87, "electron_affinity": 2.27}, "gap": 4.6}}, "r²SCAN+rVV10_sites": [{"what": "Ta", "depth_under_the_top_layer_A": 5.04, "coordination": 6.8, "bond_A": 2.06, "bader_charge_e": 2.94}, {"what": "N", "depth_under_the_top_layer_A": 3.74, "distances_to_those_before_A": [2.13], "as": "1 N on 4 cations at 2.13 Å, -1.65 e"}]}, "in the bottom layer": {"search": "PET-MAD relaxed 947 starts, of which 0 left the phase, and r²SCAN+rVV10 relaxed 5. Of PET-MAD's starts, 2 came from the forms that like dopants or hosts take. The others ended +0.22, +0.89, +1.08 and +1.11 eV from this one.", "r²SCAN+rVV10_change_in_the_bonds_far_from_them_A": 0.01, "that_change_in_each_layer_from_the_top_A": [0.0, 0.01, 0.02, 0.06, 0.1, 0.2], "solution_energy_eV_per_Ta": {"r²SCAN+rVV10": -0.932, "r²SCAN": -0.98, "PBEsol": -0.766, "LDA": -0.685, "one-shot HSE06": -0.902, "methods_agree_on_the_sign": "yes"}, "change_from_the_undoped_film_in_the_top's_vacuum_over_the_bottom's_eV": {"r²SCAN+rVV10": 0.56, "r²SCAN": 0.56, "PBEsol": 0.54, "LDA": 0.56}, "the_film's_own_edges_eV": {"r²SCAN+rVV10": {"top": {"ionisation_energy": 5.91, "electron_affinity": 1.68}, "bottom": {"ionisation_energy": 6.43, "electron_affinity": 2.2}, "gap": 4.23}, "one-shot HSE06": {"top": {"ionisation_energy": 6.65, "electron_affinity": 1.31}, "bottom": {"ionisation_energy": 7.17, "electron_affinity": 1.83}, "gap": 5.34}}, "r²SCAN+rVV10_sites": [{"what": "Ta", "depth_under_the_top_layer_A": 12.44, "coordination": 5.3, "bond_A": 1.958, "bader_charge_e": 2.9}, {"what": "N", "depth_under_the_top_layer_A": 14.05, "distances_to_those_before_A": [4.57], "as": "1 NH2 on 2 cations at 2.25 Å, -0.60 e"}]}}, "r²SCAN+rVV10_structure_with_the_dopants_in_the_bottom_layer": {"cell_A": [[5.015, 0.0, 0.0], [0.0, 10.449, 0.0], [0.0, 0.0, 31.1]], "fractional_positions": {"H": "0.4293 0.6365 0.7743; 0.4741 0.1202 0.7742; 0.6511 0.4448 0.2447; 0.4024 0.3571 0.2257", "O": "0.9767 0.9006 0.7452; 0.4509 0.6601 0.7446; 0.4607 0.1075 0.7437; 0.5054 0.3824 0.7423; 0.9174 0.6706 0.6873; 0.9480 0.1667 0.6865; 0.0516 0.4202 0.6858; 0.4960 0.8684 0.6742; 0.9924 0.9061 0.6641; 0.4561 0.6101 0.6629; 0.4687 0.1155 0.6627; 0.5405 0.3635 0.6612; 0.9294 0.5691 0.6039; 0.0868 0.3134 0.6024; 0.9476 0.0691 0.5987; 0.0852 0.8077 0.5968; 0.5636 0.8821 0.5860; 0.4744 0.6323 0.5825; 0.5564 0.3801 0.5825; 0.4747 0.1311 0.5818; 0.0999 0.4407 0.5249; 0.0983 0.9356 0.5216; 0.9346 0.1868 0.5212; 0.9494 0.6815 0.5185; 0.5623 0.3694 0.5016; 0.4697 0.1186 0.5015; 0.5641 0.8681 0.5014; 0.4814 0.6194 0.5010; 0.1009 0.3140 0.4481; 0.9185 0.0530 0.4455; 0.1071 0.8067 0.4415; 0.9267 0.5600 0.4398; 0.4496 0.1264 0.4221; 0.5408 0.3838 0.4212; 0.4670 0.6307 0.4187; 0.5676 0.8785 0.4175; 0.8848 0.2072 0.3811; 0.0966 0.9395 0.3678; 0.0779 0.4442 0.3643; 0.9293 0.6918 0.3631; 0.4222 0.1311 0.3433; 0.5282 0.3714 0.3387; 0.4620 0.6260 0.3330; 0.5373 0.8821 0.3324; 0.8904 0.0725 0.3094; 0.0149 0.3118 0.2886; 0.0901 0.8410 0.2825; 0.9269 0.5814 0.2786; 0.4193 0.0920 0.2638", "Hf": "0.1944 0.7836 0.7094; 0.7533 0.0074 0.7043; 0.6909 0.5039 0.7029; 0.3004 0.2653 0.7025; 0.7513 0.7387 0.6275; 0.7455 0.2291 0.6217; 0.2725 0.4849 0.6212; 0.2735 0.9792 0.6211; 0.7436 0.5175 0.5428; 0.2854 0.7645 0.5412; 0.2834 0.2654 0.5411; 0.7495 0.0171 0.5408; 0.2729 0.4873 0.4636; 0.2788 0.9808 0.4612; 0.7538 0.7323 0.4603; 0.7443 0.2294 0.4600; 0.2585 0.2704 0.3856; 0.7159 0.5128 0.3802; 0.2962 0.7706 0.3801; 0.7397 0.0281 0.3797; 0.7898 0.7365 0.3065; 0.2120 0.4678 0.3013; 0.6581 0.2316 0.2962", "Ta": "0.2307 0.9982 0.3048", "N": "0.4950 0.3872 0.2529"}}, "notes_on_the_results": {"doubts": ["With the host's own atoms put back, the film with the dopants in the bottom layer relaxes in PET-MAD to 0.65 eV over the undoped film, so its values probably include a lasting rearrangement of the host or its protons."]}, "run_times": ["a crystal's r²SCAN+rVV10 relaxation in VASP, with steps from PET-MAD, 2 runs (12 atoms): 430 to 499 s each on 8 vCPUs (AMD EPYC).", "a search of the faces with the learned potential PET-MAD, 4 runs (36 to 78 atoms): 380 to 760 s each on 16 vCPUs (AMD EPYC, Intel Xeon).", "a film's r²SCAN+rVV10 relaxation in VASP, with steps from PET-MAD, 17 runs (78 atoms): 746 to 1,886 s each on 16 vCPUs (AMD EPYC, Intel Xeon).", "a search of the dopants' sites with the learned potential PET-MAD, 16 runs (78 atoms): 212 to 1,096 s each on 32 vCPUs (AMD EPYC, Intel Xeon).", "a search of the dopants' sites with the learned potential PET-MAD, 5 runs (78 atoms): 26 to 137 s each on 8 vCPUs (AMD EPYC, Intel Xeon).", "a film's single points in VASP, in r²SCAN+rVV10, r²SCAN, PBEsol and the LDA, with Bader's charges by critic2, 4 runs (78 atoms): 1,553 to 2,089 s each on 16 vCPUs (AMD EPYC).", "a film's one-shot HSE06 single point in VASP, after one in r²SCAN+rVV10, 4 runs (78 atoms): 570 to 758 s each on 32 vCPUs (AMD EPYC).", "a crystal's single points in VASP, in r²SCAN+rVV10, r²SCAN, PBEsol and the LDA, with Bader's charges by critic2, 2 runs (12 to 24 atoms): 302 to 327 s each on 8 vCPUs (AMD EPYC).", "a crystal's one-shot HSE06 single point in VASP, after one in r²SCAN+rVV10, 3 runs (12 to 24 atoms): 135 to 200 s each on 8 vCPUs (AMD EPYC).", "a crystal's r²SCAN+rVV10 relaxation in VASP, with steps from PET-MAD (12 atoms): 473 s on 16 vCPUs (AMD EPYC).", "a crystal's single points in VASP, in r²SCAN+rVV10, r²SCAN, PBEsol and the LDA, with Bader's charges by critic2 (12 atoms): 176 s on 16 vCPUs (AMD EPYC)."]}